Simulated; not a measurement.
{"formula": "EuI2", "space_group": "P2_1/c", "property": "infrared spectrum", "method": {"name": "r²SCAN+rVV10, from the harmonic vibrations at Γ and the Born charges, with those charges from Berry phases, and with the electronic permittivity in HSE06", "program": "dft", "known_error": "In our tests of r²SCAN on 200 measured infrared and Raman lines of 41 crystals, half of the frequencies were within 1.6% and nine in ten within 7%, soft ones worst, but no intensity was compared with a measurement; none of those tests was on a magnet."}, "notes": ["In our tests HSE06's electronic permittivity was 5% below the measured one in MnO, but 20 and 51% above it in two compounds of Eu.", "By symmetry, the optical modes are 9Ag + 9Bg, seen in Raman spectra alone; and 8Au + 7Bu, seen in infrared spectra alone.", "Only a few kinds of bond are examined in naming a mode's motion, so it may also stretch others.", "The lines are at their harmonic, transverse frequencies. Stability away from Γ wasn't calculated. Intensities are areas, averaged over directions and for a mole of the formula as it's written. A relative one has the largest as 100, and is null where symmetry forbids the line. Brackets give the direction of the field that is absorbed. Only the main shares of the kinetic energy are given.", "The values leave out spin–orbit coupling.", "The remaining notes are on the crystal's structure and ground state.", "r²SCAN can make the volume of a compound of divalent Eu 5% too small.", "r²SCAN puts europium's filled 4f states too high, so the real gap may be much wider than r²SCAN's.", "With spin–orbit coupling a gap in r²SCAN+rVV10 is usually too narrow, so it needn't be nearer the real one than the gap without.", "r²SCAN+rVV10 can choose the wrong magnetic order, or give one to a crystal that really has none."], "values": {"infrared_active_lines": 15, "strongest_line_cm-1": 108, "its_intensity_km_per_mol": 58.1, "total_intensity_km_per_mol": 204, "highest_polar_longitudinal_frequency_cm-1": 136, "lines": [{"frequency_cm-1": 35, "symmetry": "Ag", "relative_intensity": null, "raman_active": true, "kinetic_energy": "I 93%"}, {"frequency_cm-1": 39, "symmetry": "Au (∥ b)", "relative_intensity": 2, "raman_active": false, "kinetic_energy": "I 80%, Eu 20%"}, {"frequency_cm-1": 42, "symmetry": "Bg", "relative_intensity": null, "raman_active": true, "kinetic_energy": "I 56%, Eu 44%"}, {"frequency_cm-1": 45, "symmetry": "Ag", "relative_intensity": null, "raman_active": true, "kinetic_energy": "Eu 50%, I 50%"}, {"frequency_cm-1": 47, "symmetry": "Bu (⊥ b)", "relative_intensity": 8, "raman_active": false, "kinetic_energy": "I 90%"}, {"frequency_cm-1": 48, "symmetry": "Au (∥ b)", "relative_intensity": 0, "raman_active": false, "kinetic_energy": "Eu 61%, I 39%"}, {"frequency_cm-1": 49, "symmetry": "Ag", "relative_intensity": null, "raman_active": true, "kinetic_energy": "I 52%, Eu 48%"}, {"frequency_cm-1": 49, "symmetry": "Bg", "relative_intensity": null, "raman_active": true, "kinetic_energy": "I 63%, Eu 37%"}, {"frequency_cm-1": 59, "symmetry": "Au (∥ b)", "relative_intensity": 0, "raman_active": false, "kinetic_energy": "I 84%, Eu 16%"}, {"frequency_cm-1": 60, "symmetry": "Bg", "relative_intensity": null, "raman_active": true, "kinetic_energy": "I 66%, Eu 34%"}, {"frequency_cm-1": 64, "symmetry": "Ag", "relative_intensity": null, "raman_active": true, "kinetic_energy": "I 72%, Eu 28%"}, {"frequency_cm-1": 64, "symmetry": "Bu (⊥ b)", "relative_intensity": 6, "raman_active": false, "kinetic_energy": "I 90%"}, {"frequency_cm-1": 66, "symmetry": "Ag", "relative_intensity": null, "raman_active": true, "kinetic_energy": "I 86%"}, {"frequency_cm-1": 69, "symmetry": "Bu (⊥ b)", "relative_intensity": 19, "raman_active": false, "kinetic_energy": "I 83%, Eu 17%"}, {"frequency_cm-1": 71, "symmetry": "Bg", "relative_intensity": null, "raman_active": true, "kinetic_energy": "I 93%"}, {"frequency_cm-1": 76, "symmetry": "Ag", "relative_intensity": null, "raman_active": true, "kinetic_energy": "I 88%"}, {"frequency_cm-1": 77, "symmetry": "Au (∥ b)", "relative_intensity": 11, "raman_active": false, "kinetic_energy": "I 50%, Eu 50%"}, {"frequency_cm-1": 77, "symmetry": "Bg", "relative_intensity": null, "raman_active": true, "kinetic_energy": "Eu 50%, I 50%"}, {"frequency_cm-1": 84, "symmetry": "Au (∥ b)", "relative_intensity": 8, "raman_active": false, "kinetic_energy": "I 89%"}, {"frequency_cm-1": 88, "symmetry": "Bu (⊥ b)", "relative_intensity": 43, "raman_active": false, "kinetic_energy": "I 72%, Eu 28%", "motion": "stretches Eu–I"}, {"frequency_cm-1": 88, "symmetry": "Bg", "relative_intensity": null, "raman_active": true, "kinetic_energy": "Eu 71%, I 29%", "motion": "stretches Eu–I"}, {"frequency_cm-1": 90, "symmetry": "Bu (⊥ b)", "relative_intensity": 70, "raman_active": false, "kinetic_energy": "I 55%, Eu 45%", "motion": "stretches Eu–I"}, {"frequency_cm-1": 90, "symmetry": "Au (∥ b)", "relative_intensity": 9, "raman_active": false, "kinetic_energy": "I 51%, Eu 49%", "motion": "stretches Eu–I"}, {"frequency_cm-1": 94, "symmetry": "Ag", "relative_intensity": null, "raman_active": true, "kinetic_energy": "Eu 87%", "motion": "stretches Eu–I"}, {"frequency_cm-1": 101, "symmetry": "Bg", "relative_intensity": null, "raman_active": true, "kinetic_energy": "I 93%"}, {"frequency_cm-1": 102, "symmetry": "Bu (⊥ b)", "relative_intensity": 6, "raman_active": false, "kinetic_energy": "Eu 90%", "motion": "stretches Eu–I"}, {"frequency_cm-1": 104, "symmetry": "Ag", "relative_intensity": null, "raman_active": true, "kinetic_energy": "I 74%, Eu 26%", "motion": "stretches Eu–I"}, {"frequency_cm-1": 108, "symmetry": "Au (∥ b)", "relative_intensity": 100, "raman_active": false, "kinetic_energy": "I 57%, Eu 43%", "motion": "stretches Eu–I"}, {"frequency_cm-1": 110, "symmetry": "Bg", "relative_intensity": null, "raman_active": true, "kinetic_energy": "I 76%, Eu 24%", "motion": "stretches Eu–I"}, {"frequency_cm-1": 112, "symmetry": "Bu (⊥ b)", "relative_intensity": 68, "raman_active": false, "kinetic_energy": "I 74%, Eu 26%", "motion": "stretches Eu–I"}, {"frequency_cm-1": 112, "symmetry": "Ag", "relative_intensity": null, "raman_active": true, "kinetic_energy": "I 72%, Eu 28%", "motion": "stretches Eu–I"}, {"frequency_cm-1": 113, "symmetry": "Au (∥ b)", "relative_intensity": 0, "raman_active": false, "kinetic_energy": "I 87%", "motion": "stretches Eu–I"}, {"frequency_cm-1": 118, "symmetry": "Bg", "relative_intensity": null, "raman_active": true, "kinetic_energy": "I 75%, Eu 25%", "motion": "stretches Eu–I"}]}, "structure": {"cell": {"a": 7.501, "b": 8.219, "c": 7.823, "beta": 97.83}, "sites": [["Eu", "4e", 0.2106, 0.055, 0.3079], ["I", "4e", 0.0816, 0.7266, 0.5033], ["I", "4e", 0.4008, 0.1072, 0.7172]], "relaxed_in": "r²SCAN+rVV10", "starting_structure": "a measured one from the Crystallography Open Database"}, "ground_state": {"method": "r²SCAN+rVV10", "program": "dft", "energy_above_hull_meV_per_atom": 0, "magnetic_order": "ferromagnetic"}, "notes_on_the_results": {"notes": ["The Born charges, as means over directions and each element's atoms, are 2.53 for Eu and −1.26 for I. A line's dipole needn't follow from the mean Born charges, since their principal values run from −1.85 to −0.72 for I."]}, "run_times": {"this_property": ["r²SCAN+rVV10 finite-difference Γ-point phonons with their ground state (12 atoms, 48 k-points, spin-polarised): 13 min on 16 vCPUs (Intel Xeon).", "r²SCAN+rVV10 single point with Berry-phase polarisation, 19 runs (12 atoms, 5×5×5 k-mesh, spin-polarised): 37 s to 3.0 min each on 16 vCPUs (Intel Xeon), summing to 35 min.", "HSE06 single point (12 atoms, 3×3×3 k-mesh, spin-polarised): 2.2 min on 16 vCPUs (Intel Xeon).", "HSE06 DFPT permittivity and Born charges with their ground state (12 atoms, 3×3×3 k-mesh, further k-points of its own for the field's response, spin-polarised): 48 min on 32 vCPUs (Intel Xeon).", "Together these used 39 vCPU-hours."]}}